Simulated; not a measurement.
{"material": "amorphous Al₄₃Si₃₄Y₂₃ oxide", "nominal_atomic_percent": {"Al": 16.1, "O": 62.55, "Si": 12.73, "Y": 8.61}, "how_its_cells_were_made": "The learned potential PET-MAD-S 1.6 cooled 6 melts of about 101 atoms (starting temperature 3500 to 4100 K) at 78 to 90 K/ps, with its pressure corrected to DFT's, to 45% of their starting temperature, and then to 300 K in a few ps. VASP, in r²SCAN+rVV10 without spin, then relaxed each glass's atoms and volume at 0 K. Springs kept the hot anions from pairing. So fast a quench leaves more disorder than a real glass has, and the composition may really crystallise or unmix.", "cell": "Number 4 of 6. One cell's values scatter about the glass's.", "atoms_in_the_cell": {"Al": 16, "O": 62, "Si": 13, "Y": 8}, "structure": {"method": "A learned potential's quench, last relaxed in r²SCAN+rVV10 by our DFT code.", "cubic_cell_side_angstrom": 10.818, "positions_angstrom": {"Al": [[7.27, 8.17, 7.75], [7.28, 5.05, 2.69], [9.82, 0.21, 5.12], [0.7, 3.9, 7.15], [7.26, 0.07, 10.63], [1.84, 9.82, 9.88], [8.1, 6.75, 5.17], [8.82, 10.43, 7.58], [5.7, 0.03, 8.14], [1.87, 6.49, 7.53], [6.32, 2.32, 1.86], [9.52, 8.72, 10.05], [4.82, 1.26, 4.5], [7.1, 0.18, 5.48], [4.31, 8.31, 8.39], [5.82, 2.91, 6.94]], "O": [[8.09, 9.39, 0.05], [4.05, 6.01, 4.99], [9.36, 7.09, 10.58], [8.11, 0.69, 9.15], [3.27, 6.12, 10.28], [2.64, 1.83, 2.12], [2.63, 0.17, 0.15], [5.59, 10.4, 4.37], [0.41, 3.22, 5.52], [7.3, 3.75, 7.28], [0.57, 7.63, 7.32], [9.87, 4.75, 7.1], [5.64, 5.59, 2.94], [7.58, 5.83, 1.06], [6.07, 1.62, 5.7], [8.23, 5.31, 4.14], [3.1, 3.52, 9.82], [8.17, 10.5, 4.13], [8.2, 5.16, 9.32], [1.98, 5.11, 6.35], [10.32, 1.05, 3.7], [6.62, 9.24, 2.25], [6.98, 9.99, 7.09], [3.18, 8.61, 9.74], [4.42, 3.84, 6.46], [9.9, 6.99, 5.2], [9.39, 8.85, 2.5], [9.83, 4.57, 0.58], [1.92, 7.99, 1.0], [1.35, 5.23, 8.75], [1.58, 4.61, 0.7], [8.77, 8.84, 8.43], [10.31, 0.57, 8.29], [1.98, 10.65, 8.23], [7.45, 7.99, 4.19], [5.68, 10.68, 9.91], [10.06, 1.47, 0.05], [1.63, 10.32, 2.69], [0.11, 3.51, 2.67], [4.68, 7.81, 0.91], [1.29, 2.43, 7.92], [3.26, 7.48, 7.31], [0.22, 9.43, 10.17], [7.36, 1.06, 1.24], [4.44, 9.82, 7.5], [8.63, 0.85, 6.27], [1.15, 8.55, 4.93], [0.14, 6.04, 2.6], [7.44, 6.87, 6.72], [5.19, 2.89, 0.68], [9.39, 2.99, 8.79], [5.96, 7.92, 8.93], [5.31, 1.75, 8.17], [9.78, 9.46, 6.11], [4.5, 8.13, 3.61], [7.64, 3.37, 2.34], [3.18, 5.98, 2.5], [3.26, 0.76, 5.05], [5.19, 2.31, 3.2], [2.91, 3.71, 4.26], [0.77, 0.47, 6.02], [4.23, 10.46, 2.18]], "Si": [[3.24, 7.55, 0.26], [2.72, 0.24, 1.8], [0.94, 0.92, 7.58], [8.79, 5.62, 10.76], [8.62, 4.22, 8.03], [0.26, 4.76, 1.63], [4.36, 6.48, 3.45], [9.5, 1.54, 9.4], [2.28, 4.84, 10.04], [8.01, 9.12, 3.23], [5.19, 9.48, 3.05], [3.39, 4.63, 5.51], [10.75, 8.15, 5.95]], "Y": [[1.49, 1.87, 4.17], [0.67, 8.31, 2.66], [4.14, 1.74, 10.05], [2.73, 9.74, 6.09], [9.37, 1.94, 2.0], [3.69, 3.82, 2.13], [10.37, 4.87, 4.53], [6.65, 7.78, 0.31]]}}, "density": {"method": "The volume that VASP's r²SCAN+rVV10 gave after the learned potential's quench.", "known_error": "It was 4% from the measured density (root mean square) in 45 oxide glasses and dense films.", "g_per_cm3": 3.28}, "thermal_conductivity": {"method": "Calculated by the harmonic theory of Allen and Feldman, in r²SCAN+rVV10 without spin, by our plane-wave PAW DFT code. That relaxed the cell's atoms again at its volume, to 0.003 eV/Å, and found its force constants by perturbation theory, at 500 eV and Γ. They were interpolated to 4×4×4 wavevectors, with the long-ranged forces of the Born charges. A mode's diffusivity sums its couplings to the others by the heat flux, and we gave that sum's delta function a Gaussian's standard deviation of 1.4 meV, which is four spacings of the lower half of the modes. The modes have Bose–Einstein statistics, and the structure is frozen at every temperature. Anharmonicity, the long free paths of sound waves, any electrons' heat and a film's interfaces are left out.", "known_error": "It usually reads low, and it failed its check on films. For about 55 bulk oxide glasses at room temperature, it gave a median 0.8 of the measured value, and 0.65 to 1.1 for eight in ten. About a quarter of those were measured as diffusivities, which we multiplied by our own heat capacities. For 19 oxide and nitride films the median was 0.8 too, but that range was 0.5 to 1.6, and it predicted the changes between one laboratory's films no better than assuming none. In–Zn and In–Ga–Zn oxides read 0.45 to 0.75, and no oxide of Hf or Zr could be checked. Other temperatures are nearly unchecked, and the cold values can be much lower still, as Si₃N₄'s was at 100 K.", "cautions": ["Some of these results are doubtful; see the notes after them."], "at_300_k_w_per_m_k": 0.911, "along_x_y_and_z_at_300_k_w_per_m_k": [0.921, 0.905, 0.909], "by_temperature_w_per_m_k": {"100 K": 0.438, "150 K": 0.62, "200 K": 0.75, "250 K": 0.843, "300 K": 0.911, "400 K": 1.0, "500 K": 1.06, "600 K": 1.09}, "notes_on_the_results": {"cautions": ["In this cell, some interpolated modes away from Γ are imaginary, and are left out."]}}, "dielectric_response": {"method": "Perturbation theory in r²SCAN+rVV10 by our DFT code, on a shifted 2×2×2 mesh, with the ions' part from the harmonic modes at Γ. One soft mode can dominate that part in a cell.", "known_error": "These weren't themselves checked against measurements. In 356 oxide cells both constants were a median 2% above those of a method in VASP, whose static constant erred by about 25% against measured oxides. That one was 1.6 to 1.8 times too high for five of nine films with much La or Zr, and only 0.4 to 0.6 of the four highest measured constants, those of Nb₂O₅, SrTa₂O₆, LaLuO₃ and a bismuth borate.", "electronic_dielectric_constant": 2.78, "static_dielectric_constant": 9.11, "mean_born_charges_e": {"Al": 2.72, "O": -1.85, "Si": 3.24, "Y": 3.6}}, "run_times": ["r²SCAN+rVV10 relaxation, perturbation theory with a field and Allen–Feldman sums in our DFT code (99 atoms): 396 s on 16 vCPUs (AMD EPYC)."]}